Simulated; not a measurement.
{"formula": "Rb2LiCuCl6", "space_group": "Fm-3m", "property": "electric field gradients and quadrupole couplings", "method": {"name": "r²SCAN", "program": "dft", "known_error": "In our tests on 74 crystals, none a known magnet or with a U, 83 quadrupole couplings lay typically 10% from the measured ones, but small ones can be far off, and in four salts with nearly degenerate d orbitals Fe's Mössbauer splittings were mostly 1.6 to 3 times too large."}, "notes": ["The gradients are for atoms at rest. Vzz is the tensor's principal value of largest size. A coupling is the size of eQVzz/h, for the isotope's tabulated quadrupole moment Q (Stone, IAEA, INDC(NDS)-0833, 2021).", "The gradients are those of the magnetic state, whose order, uneven filling of the orbitals or slight distortion can give a site a gradient or an asymmetry that the structure's symmetry forbids. Where it makes a site's atoms differ, the largest is given. An NQR line leaves out the hyperfine field of that order, which would split it.", "The remaining notes are on the crystal's structure and ground state.", "r²SCAN can choose the wrong magnetic order, or give one to a crystal that really has none."], "caution": "The crystal's structure or ground state is in some doubt; see the notes after the results.", "structure": {"cell": {"a": 9.87}, "sites": [["Rb", "8c", 0.25, 0.25, 0.25], ["Li", "4a", 0, 0, 0], ["Cu", "4b", 0.5, 0.5, 0.5], ["Cl", "24e", 0.2609, 0, 0]], "relaxed_in": "r²SCAN", "starting_structure": "a calculated one from the Alexandria database"}, "values": {"sites": {"Rb": {"Vzz_1e21_V_per_m2": -0.011, "asymmetry": 0.0, "isotope": "87Rb", "quadrupole_coupling_size_MHz": 0.036, "highest_NQR_line_MHz": 0.018}, "Li": {"Vzz_1e21_V_per_m2": 0.0}, "Cu": {"Vzz_1e21_V_per_m2": 0.104, "asymmetry": 0.0, "isotope": "63Cu", "quadrupole_coupling_size_MHz": 0.552, "highest_NQR_line_MHz": 0.276}, "Cl": {"Vzz_1e21_V_per_m2": 18.8, "asymmetry": 0.0, "Vzz_axis": "along ⟨100⟩ (along its bonds to Cu and Li)", "isotope": "35Cl", "quadrupole_coupling_size_MHz": 37.2, "highest_NQR_line_MHz": 18.6}}}, "ground_state": {"method": "r²SCAN", "program": "dft", "energy_above_hull_meV_per_atom": 30, "magnetic_order": "antiferromagnetic"}, "notes_on_the_results": {"notes": ["Among the atoms of Cl, Vzz lies along 3 different directions.", "By Löwdin's projections, Cl's p orbital along the axis of Vzz holds 1.68 electrons, and the two across it 1.96 each on average. These counts move charge from anions to cations, so they compare only between sites with like neighbours, and to about 0.03 electron. In our tests such counts followed large changes of a gradient, but not always those of about 10%.", "The remaining notes are on the crystal's structure and ground state.", "Without a U, the gap in r²SCAN of a compound with moments on an open d shell can be several times too narrow."]}, "run_times": {"this_property": ["r²SCAN single point with electric field gradients (20 atoms, 96 k-points, spin-polarised): 16 s on 16 vCPUs (Intel Xeon).", "r²SCAN single point (20 atoms, 96 k-points, spin-polarised): 21 s on 16 vCPUs (Intel Xeon).", "Together these used 9.9 vCPU-minutes."]}}